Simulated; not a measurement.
{"formula": "Pb2TeI2", "space_group": "P-3m1", "property": "relaxed structure and formation energy", "method": {"name": "r²SCAN+rVV10", "program": "dft", "known_error": "On layered crystals in our tests, it missed measured formation enthalpies by 0.08 eV per atom and volumes by 1.9% on average. Its competing phases and elements may have used any of our builds. Put on one zero, their energies agreed within 0.13 meV per atom in nine of ten, but about one magnetic run in fifty ended in another state."}, "notes": ["The values with spin–orbit coupling rest on a further run, with no atom moved. All the others leave it out. In our tests on four compounds of Pb, formation energies lay 0.12 eV per atom below measured enthalpies on average without the coupling, and 0.03 below with it.", "The hull is built from a list of measured and predicted phases of these elements, in the same method. Most of those were relaxed by a learned potential and then loosely by DFT, which in a few left the potential's cell as it was.", "Without spin–orbit coupling, which lowers free atoms of Tl, Pb, Bi and Po, the cohesive energy is too high.", "The formation energy is relative to fcc Pb, trigonal Te and solid I₂.", "Without spin–orbit coupling, the gap in r²SCAN+rVV10 of a compound of Pb, Bi or Po can be far wider than the real one, as it is in PbTe and Bi₂Te₃.", "With spin–orbit coupling a gap in r²SCAN+rVV10 is usually too narrow, so it needn't be nearer the real one than the gap without."], "caution": "Some of these results are doubtful; see the notes after them.", "structure": {"cell": {"a": 4.573, "c": 10.83}, "sites": [["Pb", "2d", "1/3", "2/3", 0.1746], ["Te", "1a", 0, 0, 0], ["I", "2d", "1/3", "2/3", 0.6524]], "relaxed_in": "r²SCAN+rVV10", "before_relaxation": {"source": "a calculated one, made by putting other elements into a structure from the Materials Project or the Crystallography Open Database and relaxing it with the learned potential PET-OMat", "space_group": "P-3m1", "cell": {"a": 4.67, "c": 12.243}, "sites": [["Pb", "2d", "1/3", "2/3", 0.1546], ["Te", "1a", 0, 0, 0], ["I", "2d", "1/3", "2/3", 0.6944]]}}, "values": {"formation_energy_eV_per_atom": -0.627, "energy_above_hull_meV_per_atom": 8, "cohesive_energy_eV_per_atom": 2.95, "band_gap_eV": 1.78, "gap_is_direct": true, "least_direct_gap_eV": 1.78, "density_g_per_cm3": 6.74, "volume_Å3_per_atom": 39.23, "magnetic_order": "none", "formation_energy_with_spin_orbit_eV_per_atom": -0.537, "band_gap_with_spin_orbit_eV": 0.9, "least_direct_gap_with_spin_orbit_eV": 0.9, "dimensions_of_bonding": 2, "is_polar": false, "nearest_neighbours_Å": {"Pb–I": 3.24, "Pb–Te": 3.25}, "neighbours": {"Pb": "3 I at 3.24 Å and 3 Te at 3.25 Å [PbI₃Te₃ octahedron]", "Te": "6 Pb at 3.25 Å", "I": "3 Pb at 3.24 Å"}, "lowest_mixture_of_other_formulas": [{"formula": "PbI2", "space_group": "P6_3mc", "share_of_atoms": 0.6, "formation_energy_eV_per_atom": -0.732, "structure_is_from": "the Materials Project"}, {"formula": "PbTe", "space_group": "Fm-3m", "share_of_atoms": 0.4, "formation_energy_eV_per_atom": -0.489, "structure_is_from": "the Materials Project"}], "energy_above_that_mixture_meV_per_atom": 8}, "notes_on_the_results": {"notes": ["DFT reaches this structure both by itself and after a learned potential has taken the relaxation's first steps. No distortion of lower symmetry was looked for, except any that an order of spins or orbitals brings, so the crystal may be unstable against one.", "The crystal's relaxation moved far from the starting structure.", "Through its 3 Te and 3 I, Pb shares edges with 9 Pb, and corners with 3 Pb (Pb–Te–Pb 180°).", "The strongest bonds, judged by their lengths, form layers, and the shortest contact between those is I–I at 4.23 Å.", "Another structure of this formula, one from Alexandria in space group R-3m, lies 1 meV per atom below the crystal, which counts as a tie, and has nearly the same volume.", "No moments survive from a start with parallel spins.", "The band gap is direct, at Γ."]}, "run_times": {"relaxation_and_ground_state": ["r²SCAN+rVV10 single point, 3 runs (5 atoms): from 3 s (36 k-points) to 16 s (50 k-points, spin-polarised) on 4 vCPUs (Intel Xeon), summing to 34 s.", "r²SCAN+rVV10 relaxation, 4 runs (5 atoms): from 8 s (36 k-points, 6 steps) to 17 s (50 k-points, 7 steps) on 4 vCPUs (Intel Xeon), summing to 45 s.", "r²SCAN+rVV10 single point with band energies, 2 runs (5 atoms, 75 k-points): 3 s (bands at 3 k-points) and 11 s (bands at 51 k-points) on 4 vCPUs.", "r²SCAN+rVV10+SOC single point with band energies, 2 runs (5 atoms, 36 k-points): 6 s (bands at 6 k-points) and 19 s (with a search for the band edges over many further k-points) on 4 vCPUs.", "Together these used 7.9 vCPU-minutes."]}}